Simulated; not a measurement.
{"formula": "Sc2ZrZn5", "space_group": "Amm2", "property": "Bader charges", "method": {"name": "r²SCAN, with Bader's analysis of the density", "program": "our DFT code", "known_error": "In our tests on over 100 crystals, our DFT code's and VASP's mean charges of an element differed by 0.01 e in the median, and by about 0.3 e at most, in perchlorates, where our DFT code's match a calculation with all the electrons."}, "notes": ["Sites are numbered by element in the order of the structure's list, and are given only where an element's atoms differ by 0.05 e or more.", "A Bader charge is not an oxidation state: in a salt it's usually smaller, and in an alloy it also counts how the atoms share the space.", "Our own script averages the atoms' charges, and gives any maximum of the density on a bond between two like atoms of a non-metal or metalloid to those atoms.", "Electrons between the atoms, as in an electride, count as an atom's unless the density has a maximum there."], "caution": "The crystal's structure or ground state is in some doubt; see the notes after the results.", "structure": {"cell": {"a": 4.528, "b": 6.458, "c": 9.452}, "sites": [["Sc", "2a", 0, 0, 0], ["Sc", "2b", 0.5, 0, 0.232], ["Zr", "2a", 0, 0, 0.5689], ["Zn", "2b", 0.5, 0, 0.7695], ["Zn", "4d", 0, 0.2139, 0.2949], ["Zn", "4e", 0.5, 0.2678, -0.0131]], "relaxed_in": "r²SCAN", "starting_structure": "a calculated one from the Open Quantum Materials Database"}, "values": {"mean_charges_e": {"Sc": 1.42, "Zr": 1.28, "Zn": -0.82}, "charges_of_unlike_sites_e": {"Zn1": -0.3, "Zn2": -0.94, "Zn3": -0.96}, "mean_basin_volumes_Å3": {"Sc": 11.9, "Zr": 16.2, "Zn": 19.6}}, "ground_state": {"method": "r²SCAN", "program": "our DFT code", "energy_above_hull_meV_per_atom": 82, "magnetic_order": "none"}, "notes_on_the_results": {"notes": ["The remaining notes are on the crystal's structure and ground state.", "The crystal's relaxation moved far from the starting structure."]}, "run_times": {"this_property": ["Our DFT code, r²SCAN single point with Bader charges (8 atoms, 648 k-points): 71 s on 4 vCPUs (Intel Xeon)."]}}